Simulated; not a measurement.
{"formula": "YbIr2", "space_group": "Fd-3m", "property": "a calculation that gave no result", "of": {"calculation": "a slab", "settings": {"faces": 3, "most_electrons": 2100, "hybrid_electrons": 1200, "states": true, "thickness": 12, "hybrid": false}, "face": "(1 1 1)", "cut": "3 of 3"}, "method": {"name": "a slab, for the crystal as relaxed in r²SCAN", "program": "dft"}, "notes": ["The remaining notes are on the crystal's structure and ground state.", "r²SCAN binds trivalent Yb too weakly, by about 0.6 eV for each Yb atom beyond its usual error, and divalent YbCl₂ by 0.4, in our tests against measurement. It also puts Yb's filled 4f levels too high, which narrows the gap of a compound of divalent Yb or closes it."], "caution": "Some of these results are doubtful; see the notes after them.", "structure": {"origin_choice": 2, "cell": {"a": 7.498}, "sites": [["Yb", "8a", 0.125, 0.125, 0.125], ["Ir", "16d", 0.5, 0.5, 0.5]], "relaxed_in": "r²SCAN", "starting_structure": "a measured one from the Crystallography Open Database"}, "ground_state": {"method": "r²SCAN", "program": "dft", "energy_above_hull_meV_per_atom": 0, "magnetic_order": "antiferromagnetic"}, "notes_on_the_results": {"notes": ["Those differ slightly, which adds to the error of any difference between the runs, and can by itself fail a check.", "The slab of (1 1 1) gave no values. A run needed more time or memory than it was given.", "The remaining notes are on the crystal's structure and ground state.", "DFT often gives a metal weak moments that the real one lacks, so this one's may not be real.", "Spin–orbit coupling takes the ground state's density of states at the Fermi level from 1.95 to 2.89 per eV per atom. So large a change may come from a sharp peak, and is then unreliable.", "Spin–orbit coupling takes the ground state's largest spin moment from 0.43 to 0.23 μB."]}, "run_times": {"this_calculation": ["The learned potential PET-OMat, first guess at the structure, which DFT may not use (12 atoms): 11 s on 4 vCPUs (AMD EPYC).", "The learned potential PET-OMat, screening and relaxations of candidate slabs, 3 runs (at most 96 atoms): from 57 s (1 face) to 2.5 min (7 faces) on 16 vCPUs (AMD EPYC), summing to 4.5 min.", "r²SCAN relaxation in a fixed cell, 2 runs (36 atoms, 28 k-points, spin-polarised, cell with vacuum): 7.8 min (6 steps) and 15 min (7 steps) on 16 vCPUs (AMD EPYC).", "r²SCAN single point, 5 runs (spin-polarised): from 2.9 min (12 atoms, 990 k-points) to 21 min (36 atoms, 66 k-points, cell with vacuum) on 16 vCPUs (AMD EPYC), summing to 37 min.", "r²SCAN relaxation in a fixed cell, with its SCF unconverged, 7 runs (spin-polarised, cell with vacuum): from 9.0 min (24 atoms, 49 k-points) to 5.0 h (72 atoms, 21 k-points) on 16 vCPUs (AMD EPYC), summing to 15 h.", "r²SCAN relaxation in a fixed cell, out of memory, 3 runs (spin-polarised, cell with vacuum): from 6 s (72 atoms, 21 k-points) to 9 s (48 atoms, 28 k-points) on 32 vCPUs (AMD EPYC), summing to 22 s.", "r²SCAN relaxation in a fixed cell, unfinished (72 atoms, 21 k-points, spin-polarised, cell with vacuum): 5.2 h on 16 vCPUs (AMD EPYC).", "r²SCAN relaxation in a fixed cell, unfinished (36 atoms, 28 k-points, spin-polarised, cell with vacuum): 5.0 h on 32 vCPUs (AMD EPYC).", "r²SCAN relaxation in a fixed cell (24 atoms, 49 k-points, spin-polarised, cell with vacuum, 6 steps): 70 min on 16 vCPUs (AMD EPYC).", "r²SCAN single point, with its SCF unconverged (24 atoms, 121 k-points, spin-polarised, cell with vacuum): 16 min on 16 vCPUs (AMD EPYC).", "r²SCAN single point (24 atoms, 121 k-points, spin-polarised, cell with vacuum): 38 min on 32 vCPUs (Intel Xeon).", "Together these used 551 vCPU-hours."]}}